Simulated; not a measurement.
{"formula": "RbAuPaTe3", "space_group": "Cmcm", "property": "relaxed structure and formation energy", "method": {"name": "r²SCAN+rVV10", "program": "dft", "known_error": "On compounds of Pa to Cm in our tests, with or without rVV10, it missed over 50 measured formation enthalpies by 0.07 to 0.08 eV per atom and 147 volumes by 2.2% on average. Its competing phases and elements may have used any of our builds. Put on one zero, their energies agreed within 0.13 meV per atom in nine of ten, but about one magnetic run in fifty ended in another state."}, "notes": ["A learned potential took the relaxation's first steps, and DFT finished it. No distortion of lower symmetry was looked for, except any that an order of spins or orbitals brings, so the crystal may be unstable against one.", "The values with spin–orbit coupling rest on a further run, with no atom moved and the spins started along c. All the others leave it out. With Pa to Cm we haven't tested the coupling's effect on the formation energy against measurement, and it can differ much between functionals and between programs.", "The hull is built from a list of measured and predicted phases of these elements, in the same method. Most of those were relaxed by a learned potential and then loosely by DFT, which in a few left the potential's cell as it was.", "In our tests the cohesive energies of 22 transition metals missed by 0.4 eV per atom on average, and a compound carries its elements' errors in proportion.", "In our tests the cohesive energies of Th to Cm missed by up to 1 eV per atom.", "A label such as Te1 counts that element's sites, in the structure's order.", "The formation energy is relative to bcc Rb, fcc Au, tetragonal Pa and trigonal Te.", "Our list of phases has no other structure of this formula, so none was compared.", "Few compounds of Pa have been made, so a missing competing phase is likelier than usual.", "A partly filled 5f shell has several states in r²SCAN, and a calculation can end in one that is up to 0.1 eV per atom above the lowest, with another gap and another ranking of the magnetic orders.", "The moments on protactinium are the spins alone, without the orbital moment, which opposes the spin and is usually as large or larger. The real moments on protactinium, and their order, may be quite different, or they may vanish.", "Protactinium has no stable isotope, so this crystal is radioactive.", "Its gap is called direct or indirect in the zone of the magnetic cell, which is twice as large as the crystal's primitive cell and folds its bands.", "With moments on an open 5f shell, the gap in r²SCAN+rVV10 was typically one to two thirds of HSE06's in our tests, both without spin–orbit coupling, which may narrow them.", "With spin–orbit coupling a gap in r²SCAN+rVV10 is usually too narrow, so it needn't be nearer the real one than the gap without.", "r²SCAN+rVV10 can choose the wrong magnetic order, or give one to a crystal that really has none."], "caution": "Some of these results are doubtful; see the notes after them.", "values": {"formation_energy_eV_per_atom": -0.971, "energy_above_hull_meV_per_atom": 0, "cohesive_energy_eV_per_atom": 4.14, "band_gap_eV": 0.77, "gap_is_direct": true, "least_direct_gap_eV": 0.77, "density_g_per_cm3": 7.35, "volume_Å3_per_atom": 33.75, "magnetic_order": "antiferromagnetic", "kind_of_order_is_decided_in_this_method": true, "net_moment_μB_per_formula_unit": 0.0, "formation_energy_with_spin_orbit_eV_per_atom": -0.961, "band_gap_with_spin_orbit_eV": 0.61, "dimensions_of_bonding": 3, "is_polar": false, "nearest_neighbours_Å": {"Au–Te": 2.75, "Pa–Te": 3.09, "Rb–Te": 3.64}, "neighbours": {"Rb": "8 Te (2 at 3.64, 4 at 3.67 and 2 at 3.94 Å)", "Au": "4 Te (2 at 2.75 and 2 at 2.81 Å) and 4 Pa at 3.67 Å [AuTe₄ tetrahedron, angles 104 to 113°]", "Pa": "6 Te (2 at 3.09 and 4 at 3.11 Å) and 4 Au at 3.67 Å [PaTe₆ octahedron, angles 86 to 94°]", "Te1": "2 Au at 2.81 Å, 2 Pa at 3.09 Å and 2 Rb at 3.64 Å", "Te2": "1 Au at 2.75 Å, 2 Pa at 3.11 Å and 3 Rb (2 at 3.67 and 1 at 3.94 Å)"}, "lowest_mixture_of_other_formulas": [{"formula": "RbPa2Te5", "space_group": "I4/mcm", "share_of_atoms": 0.667, "formation_energy_eV_per_atom": -1.136, "structure_is_from": "Alexandria"}, {"formula": "RbAuTe", "space_group": "Pmma", "share_of_atoms": 0.25, "formation_energy_eV_per_atom": -0.741, "structure_is_from": "the Materials Project"}, {"formula": "Au", "share_of_atoms": 0.083}], "energy_above_that_mixture_meV_per_atom": -28}, "structure": {"cell": {"a": 4.435, "b": 15.92, "c": 11.471}, "sites": [["Rb", "4c", 0, 0.2469, 0.25], ["Au", "4c", 0, 0.5367, 0.25], ["Pa", "4a", 0, 0, 0], ["Te", "4c", 0, 0.9285, 0.25], ["Te", "8f", 0, 0.3676, 0.5501]], "relaxed_in": "r²SCAN+rVV10", "before_relaxation": {"source": "a guess, made by putting other elements into another crystal's structure, and relaxing or resizing it with learned potentials", "space_group": "Cmcm", "cell": {"a": 4.434, "b": 16.669, "c": 11.457}, "sites": [["Rb", "4c", 0, 0.2444, 0.25], ["Au", "4c", 0, 0.5323, 0.25], ["Pa", "4a", 0, 0, 0], ["Te", "4c", 0, 0.928, 0.25], ["Te", "8f", 0, 0.3739, 0.5521]]}}, "notes_on_the_results": {"notes": ["Through its 4 Te, Au shares edges with 4 Pa, and corners with 2 Au (Au–Te–Au 104°). Through its 6 Te, Pa shares edges with 4 Au and 2 Pa, and corners with 2 Pa (Pa–Te–Pa 137°). That count leaves out Rb.", "Spin–orbit coupling changes the gap by at most a third, and on average narrows the direct gaps by under a third of the least one, so the bands are taken not to be inverted by it. Its band edges weren't searched for again with spin–orbit coupling, so its gap with that may be too wide."]}, "run_times": {"relaxation_and_ground_state": ["The learned potential PET-MAD, first guess at the structure, which DFT may not use (12 atoms): 10 s on 4 vCPUs (AMD EPYC).", "r²SCAN+rVV10 single point, 2 runs (12 atoms): 20 s (120 k-points, light settings) and 47 s (24 k-points, spin-polarised) on 4 vCPUs (Intel Xeon).", "r²SCAN+rVV10 single point, 20 runs (spin-polarised): from 9 s (12 atoms, 120 k-points, light settings) to 4.4 min (24 atoms, 60 k-points) on 16 vCPUs, summing to 28 min.", "r²SCAN+rVV10 relaxation, 2 runs (spin-polarised): 69 s (12 atoms, 120 k-points, 6 steps) and 1.9 min (24 atoms, 24 k-points, 5 steps) on 16 vCPUs (Intel Xeon).", "r²SCAN+rVV10 single point with band energies, 4 runs (24 atoms, spin-polarised): from 61 s (20 k-points, bands at 15 k-points) to 5.2 min (60 k-points, bands at 87 k-points) on 16 vCPUs, summing to 9.4 min.", "r²SCAN+rVV10+SOC single point with band energies (24 atoms, 20 k-points, bands at 15 k-points): 4.5 min on 16 vCPUs (Intel Xeon).", "Together these used 12 vCPU-hours."]}}